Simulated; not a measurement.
{"series": "on bare Ta(110): first a precursor of Si dissociates at its bond to F; and in this step the two parts join again and leave", "what_changes": "the rest of the precursor", "about": "These values are gathered from the members' own records, and the series may have further members that aren't given here. A pair of members is compared in the methods that have both. The methods disagree on it if two put it in opposite orders, each by more than any stated margin, and it's otherwise too close to tell if one is within that margin. Signs are counted likewise. A percentage is null where the mean size is within the margin. Agreement between methods doesn't show that they're right.", "quantities": [{"quantity": "the reaction energy, in eV", "methods_and_checks": ["Plane-wave PAW DFT on slabs in the DFT code, with no zero-point terms. A learned potential proposed the structures, r²SCAN+rVV10 converged them, and any other method is a single point on those. This sort of step hasn't been checked against measurements. Where 17 of our saddles' energies from the gas were set against experiments, mostly for small molecules on silicon and metals, r²SCAN+rVV10 was off by 0.38 eV on average (70% of their mean size), and too low in 16. On the same structures the error was 0.30 eV (55%) in rev-vdW-DF2, 0.28 eV (51%) in RPBE. RPBE has no dispersion term, so can put a state that dispersion binds, as it does a large adsorbed molecule, far too high. The methods' agreement is therefore also counted without it."], "members": [{"member": "SiF₄", "note": "Its own record lists a doubt. No saddle was sought for its molecule's release from the metal. The program warned of one of its states in rev-vdW-DF2.", "r²SCAN+rVV10": 2.32, "rev-vdW-DF2": 1.81, "RPBE": 0.99}, {"member": "SiMe₃F", "note": "Its own record lists a doubt.", "r²SCAN+rVV10": 2.11, "rev-vdW-DF2": 1.57, "RPBE": 0.37}], "agreement": {"margin": 0.03, "all methods but RPBE": {"on_each_member's_sign": {"agree": 2, "disagree": 0}, "on_each_pair's_order": {"agree": 1, "disagree": 0}}, "all methods": {"on_each_member's_sign": {"agree": 2, "disagree": 0}, "on_each_pair's_order": {"agree": 1, "disagree": 0}}, "rev-vdW-DF2 against r²SCAN+rVV10": {"on_each_member's_sign": {"agree": 2, "disagree": 0}, "on_each_pair's_order": {"agree": 1, "disagree": 0}, "mean_difference": -0.525, "mean_absolute_difference_as_percent_of_the_mean_size": 23.7, "mean_absolute_difference_in_changes_between_members_as_percent_of_their_mean_size": 14.3}, "RPBE against r²SCAN+rVV10": {"on_each_member's_sign": {"agree": 2, "disagree": 0}, "on_each_pair's_order": {"agree": 1, "disagree": 0}, "mean_difference": -1.53, "mean_absolute_difference_as_percent_of_the_mean_size": 69.3, "mean_absolute_difference_in_changes_between_members_as_percent_of_their_mean_size": 195.2}}}]}